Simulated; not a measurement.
{"material": "amorphous Al₀.₆Zr₀.₄O₁.₇ on GaN", "family": "amorphous insulators on GaN and silicon carbide", "design": {"channel": "GaN", "host": "Al", "guest": "Zr", "share": 0.4, "nitrogen": 0}, "what": "one periodic stack of amorphous Al₀.₆Zr₀.₄O₁.₇ and GaN(0001), with two interfaces", "formula": "Al26Ga120Zr17H18N120O82", "method": "Quenched from the melt with the learned potential PET-MAD, and partly relaxed in r²SCAN with the channel's inner planes held. The barriers use this stack's line-up, HSE06 edges for the channel, and dielectric-dependent PBE0 edges for the vibrating glass. The channel is two mirrored halves, whose backs are capped with hydrogen and face each other across a gap.", "check_against_measurements": {"summary": "Barriers for holes were compared with 18 photoemission values from three groups, mostly of simple oxides on GaN. A change of insulator within one group's values was 0.63 eV off, against 1.03 eV for predicting no change, but among the metal oxides alone it was hardly better than predicting no change. Barriers for electrons failed the same check (1.6 eV off, no better than no change), and oxynitrides, the interface's own dipole and the other properties are unchecked.", "properties": {"barrier for holes": {"bar": "missed, with an error in a change of 0.63 eV, where 0.5 was allowed and predicting no change gives 1.03", "least_change_taken_as_resolved": "0.65 eV"}}, "failed": {"barrier for electrons": "an error in a change of 1.63 eV, against a bar of 0.50 and 1.60 for predicting no change"}}, "known_limit": "Against 12 measured cases on GaN and SiC, ten of this method's conduction edges were within about 0.8 eV, as often high as low. MgO's was about 3 eV too low, and that of an oxide of Al and Ti 1.5 eV too high. So a change in the barrier for electrons between insulators was no better than predicting none.", "caveats": ["By our own rule, a cell is partly crystallised if its cations' strongest Bragg peak is over half a perfect crystal's. Glassy ones have 0.15 to 0.4 of it, and some lie between.", "The hybrid's gaps of these glasses can miss those of real films by about 2 eV either way. Silica's is 9.9 eV against a measured 8.9 (Afanas'ev and Stesmans, 2000), and MgO's barriers on GaN are 2.3 eV for holes and 0.1 for electrons, against a measured 1.2 and 2.8 (Supardan and colleagues, 2019)."], "against_photoemission": "This very pair wasn't compared. In the check's Al₂O₃ on GaN, the insulator's conduction edge over the channel's valence edge is 0.13 eV above the median of 3 series of measurements (whose values span 0.8 eV), and the barrier for holes is within 0.1 eV of the median of 2 series of measurements (whose values span 0.8 eV). In the check's Al₀.₆₄Ti₀.₃₆O₁.₆₈ on GaN, the insulator's conduction edge over the channel's valence edge is 1.55 eV above one group's measured value, and the barrier for holes is 0.66 eV above one group's measured value. This design may miss by another amount.", "quench_ps": 13.8, "partly_crystallised": false, "strongest_bragg_peak_of_the_cations": 0.3, "barriers_ev": {"electrons": 2.443, "holes": 1.041}, "r2scan_gap_at_one_k_point_ev": 2.154, "largest_force_left_ev_angstrom": 0.145, "structure_from_learned_potential": {"lattice_angstrom": [[9.567, 5.524, 0.0], [-9.567, 5.524, 0.0], [0.0, 0.0, 45.991]], "sites_fractional": [["Ga", 0.006, 0.5007, 0.6068], ["Ga", 0.1763, 0.839, 0.6084], ["Ga", 0.0004, 0.9975, 0.6108], ["Ga", 0.1688, 0.3381, 0.6093], ["Ga", 0.3439, 0.6723, 0.6107], ["Ga", 0.3402, 0.1635, 0.6093], ["Ga", 0.5006, 0.4994, 0.6089], ["Ga", 0.6714, 0.8384, 0.6116], ["Ga", 0.5053, 0.9991, 0.6098], ["Ga", 0.6718, 0.3373, 0.6088], ["Ga", 0.8405, 0.6652, 0.6098], ["Ga", 0.8389, 0.1686, 0.6084], ["N", 0.1751, 0.6701, 0.5967], ["N", 0.341, 0.0011, 0.5943], ["N", 0.1705, 0.1673, 0.5986], ["N", 0.3367, 0.5025, 0.5955], ["N", 0.5067, 0.8347, 0.5952], ["N", 0.5039, 0.335, 0.5954], ["N", 0.6718, 0.6683, 0.5984], ["N", 0.8379, 0.0007, 0.5957], ["N", 0.6708, 0.1692, 0.5969], ["N", 0.8374, 0.5007, 0.5945], ["N", 0.0045, 0.8339, 0.5959], ["N", 0.0037, 0.333, 0.594], ["Ga", 0.1688, 0.6677, 0.5536], ["Ga", 0.3346, 0.0003, 0.5528], ["Ga", 0.167, 0.1666, 0.5544], ["Ga", 0.3335, 0.5006, 0.5534], ["Ga", 0.5009, 0.8334, 0.5535], ["Ga", 0.5003, 0.3335, 0.5532], ["Ga", 0.6675, 0.6675, 0.5544], ["Ga", 0.8337, 0.9996, 0.5536], ["Ga", 0.6667, 0.1666, 0.5537], ["Ga", 0.8333, 0.5001, 0.5527], ["Ga", 0.0005, 0.8335, 0.5536], ["Ga", 0.0003, 0.3328, 0.5525], ["N", 0.0, 0.5, 0.5397], ["N", 0.1667, 0.8333, 0.5397], ["N", 0.0, 0.0, 0.5397], ["N", 0.1667, 0.3333, 0.5397], ["N", 0.3333, 0.6667, 0.5397], ["N", 0.3333, 0.1667, 0.5397], ["N", 0.5, 0.5, 0.5397], ["N", 0.6667, 0.8333, 0.5397], ["N", 0.5, 0.0, 0.5397], ["N", 0.6667, 0.3333, 0.5397], ["N", 0.8333, 0.6667, 0.5397], ["N", 0.8333, 0.1667, 0.5397], ["Ga", 0.0, 0.5, 0.4971], ["Ga", 0.1667, 0.8333, 0.4971], ["Ga", 0.0, 0.0, 0.4971], ["Ga", 0.1667, 0.3333, 0.4971], ["Ga", 0.3333, 0.6667, 0.4971], ["Ga", 0.3333, 0.1667, 0.4971], ["Ga", 0.5, 0.5, 0.4971], ["Ga", 0.6667, 0.8333, 0.4971], ["Ga", 0.5, 0.0, 0.4971], ["Ga", 0.6667, 0.3333, 0.4971], ["Ga", 0.8333, 0.6667, 0.4971], ["Ga", 0.8333, 0.1667, 0.4971], ["N", 0.1667, 0.6667, 0.4832], ["N", 0.3333, 1.0, 0.4832], ["N", 0.1667, 0.1667, 0.4832], ["N", 0.3333, 0.5, 0.4832], ["N", 0.5, 0.8333, 0.4832], ["N", 0.5, 0.3333, 0.4832], ["N", 0.6667, 0.6667, 0.4832], ["N", 0.8333, 1.0, 0.4832], ["N", 0.6667, 0.1667, 0.4832], ["N", 0.8333, 0.5, 0.4832], ["N", 0.0, 0.8333, 0.4832], ["N", 1.0, 0.3333, 0.4832], ["Ga", 0.1667, 0.6667, 0.4407], ["Ga", 0.3333, 1.0, 0.4407], ["Ga", 0.1667, 0.1667, 0.4407], ["Ga", 0.3333, 0.5, 0.4407], ["Ga", 0.5, 0.8333, 0.4407], ["Ga", 0.5, 0.3333, 0.4407], ["Ga", 0.6667, 0.6667, 0.4407], ["Ga", 0.8333, 1.0, 0.4407], ["Ga", 0.6667, 0.1667, 0.4407], ["Ga", 0.8333, 0.5, 0.4407], ["Ga", 0.0, 0.8333, 0.4407], ["Ga", 1.0, 0.3333, 0.4407], ["N", 0.0, 0.5, 0.4267], ["N", 0.1667, 0.8333, 0.4267], ["N", 0.0, 0.0, 0.4267], ["N", 0.1667, 0.3333, 0.4267], ["N", 0.3333, 0.6667, 0.4267], ["N", 0.3333, 0.1667, 0.4267], ["N", 0.5, 0.5, 0.4267], ["N", 0.6667, 0.8333, 0.4267], ["N", 0.5, 0.0, 0.4267], ["N", 0.6667, 0.3333, 0.4267], ["N", 0.8333, 0.6667, 0.4267], ["N", 0.8333, 0.1667, 0.4267], ["Ga", 0.0, 0.5, 0.3842], ["Ga", 0.1667, 0.8333, 0.3842], ["Ga", 0.0, 0.0, 0.3842], ["Ga", 0.1667, 0.3333, 0.3842], ["Ga", 0.3333, 0.6667, 0.3842], ["Ga", 0.3333, 0.1667, 0.3842], ["Ga", 0.5, 0.5, 0.3842], ["Ga", 0.6667, 0.8333, 0.3842], ["Ga", 0.5, 0.0, 0.3842], ["Ga", 0.6667, 0.3333, 0.3842], ["Ga", 0.8333, 0.6667, 0.3842], ["Ga", 0.8333, 0.1667, 0.3842], ["N", 0.1667, 0.6667, 0.3703], ["N", 0.3333, 1.0, 0.3703], ["N", 0.1667, 0.1667, 0.3703], ["N", 0.3333, 0.5, 0.3703], ["N", 0.5, 0.8333, 0.3703], ["N", 0.5, 0.3333, 0.3703], ["N", 0.6667, 0.6667, 0.3703], ["N", 0.8333, 1.0, 0.3703], ["N", 0.6667, 0.1667, 0.3703], ["N", 0.8333, 0.5, 0.3703], ["N", 0.0, 0.8333, 0.3703], ["N", 1.0, 0.3333, 0.3703], ["H", 0.3333, 1.0, 0.3481], ["H", 0.1667, 0.1667, 0.3481], ["H", 0.3333, 0.5, 0.3481], ["H", 0.5, 0.8333, 0.3481], ["H", 0.6667, 0.6667, 0.3481], ["H", 0.6667, 0.1667, 0.3481], ["H", 0.8333, 0.5, 0.3481], ["H", 0.0, 0.8333, 0.3481], ["H", 1.0, 0.3333, 0.3481], ["Ga", 0.9973, 0.5025, 0.0001], ["Ga", 0.1696, 0.8374, 0.0008], ["Ga", 0.0017, 0.0044, 0.9989], ["Ga", 0.1693, 0.3321, 0.9998], ["Ga", 0.3329, 0.6665, 0.0009], ["Ga", 0.3364, 0.1697, 0.0003], ["Ga", 0.5018, 0.5052, 0.9985], ["Ga", 0.6684, 0.8367, 0.0024], ["Ga", 0.5033, 0.0021, 0.9996], ["Ga", 0.6667, 0.334, 0.9985], ["Ga", 0.8321, 0.6694, 0.0026], ["Ga", 0.8339, 0.1668, 0.9963], ["N", 0.1661, 0.668, 0.0139], ["N", 0.337, 0.0018, 0.0141], ["N", 0.1682, 0.1672, 0.0144], ["N", 0.3342, 0.5005, 0.0136], ["N", 0.4977, 0.8323, 0.0143], ["N", 0.5024, 0.3388, 0.0128], ["N", 0.6642, 0.6673, 0.0153], ["N", 0.8374, 0.0055, 0.0138], ["N", 0.6712, 0.1704, 0.0131], ["N", 0.8325, 0.5009, 0.0145], ["N", 0.0022, 0.8378, 0.0135], ["N", 0.0004, 0.3352, 0.0117], ["Ga", 0.1665, 0.6666, 0.0565], ["Ga", 0.3345, 0.0004, 0.0564], ["Ga", 0.1668, 0.1665, 0.0564], ["Ga", 0.3338, 0.4998, 0.0562], ["Ga", 0.4995, 0.8334, 0.0566], ["Ga", 0.5008, 0.3346, 0.0557], ["Ga", 0.6655, 0.6662, 0.057], ["Ga", 0.8349, 0.0019, 0.0561], ["Ga", 0.6682, 0.1676, 0.0556], ["Ga", 0.833, 0.4994, 0.0566], ["Ga", 0.0007, 0.8346, 0.0564], ["Ga", 0.9994, 0.3328, 0.0553], ["N", 0.0, 0.5, 0.0704], ["N", 0.1667, 0.8333, 0.0704], ["N", 0.0, 0.0, 0.0704], ["N", 0.1667, 0.3333, 0.0704], ["N", 0.3333, 0.6667, 0.0704], ["N", 0.3333, 0.1667, 0.0704], ["N", 0.5, 0.5, 0.0704], ["N", 0.6667, 0.8333, 0.0704], ["N", 0.5, 0.0, 0.0704], ["N", 0.6667, 0.3333, 0.0704], ["N", 0.8333, 0.6667, 0.0704], ["N", 0.8333, 0.1667, 0.0704], ["Ga", 0.0, 0.5, 0.1129], ["Ga", 0.1667, 0.8333, 0.1129], ["Ga", 0.0, 0.0, 0.1129], ["Ga", 0.1667, 0.3333, 0.1129], ["Ga", 0.3333, 0.6667, 0.1129], ["Ga", 0.3333, 0.1667, 0.1129], ["Ga", 0.5, 0.5, 0.1129], ["Ga", 0.6667, 0.8333, 0.1129], ["Ga", 0.5, 0.0, 0.1129], ["Ga", 0.6667, 0.3333, 0.1129], ["Ga", 0.8333, 0.6667, 0.1129], ["Ga", 0.8333, 0.1667, 0.1129], ["N", 0.1667, 0.6667, 0.1269], ["N", 0.3333, 1.0, 0.1269], ["N", 0.1667, 0.1667, 0.1269], ["N", 0.3333, 0.5, 0.1269], ["N", 0.5, 0.8333, 0.1269], ["N", 0.5, 0.3333, 0.1269], ["N", 0.6667, 0.6667, 0.1269], ["N", 0.8333, 1.0, 0.1269], ["N", 0.6667, 0.1667, 0.1269], ["N", 0.8333, 0.5, 0.1269], ["N", 0.0, 0.8333, 0.1269], ["N", 1.0, 0.3333, 0.1269], ["Ga", 0.1667, 0.6667, 0.1694], ["Ga", 0.3333, 1.0, 0.1694], ["Ga", 0.1667, 0.1667, 0.1694], ["Ga", 0.3333, 0.5, 0.1694], ["Ga", 0.5, 0.8333, 0.1694], ["Ga", 0.5, 0.3333, 0.1694], ["Ga", 0.6667, 0.6667, 0.1694], ["Ga", 0.8333, 1.0, 0.1694], ["Ga", 0.6667, 0.1667, 0.1694], ["Ga", 0.8333, 0.5, 0.1694], ["Ga", 0.0, 0.8333, 0.1694], ["Ga", 1.0, 0.3333, 0.1694], ["N", 0.0, 0.5, 0.1833], ["N", 0.1667, 0.8333, 0.1833], ["N", 0.0, 0.0, 0.1833], ["N", 0.1667, 0.3333, 0.1833], ["N", 0.3333, 0.6667, 0.1833], ["N", 0.3333, 0.1667, 0.1833], ["N", 0.5, 0.5, 0.1833], ["N", 0.6667, 0.8333, 0.1833], ["N", 0.5, 0.0, 0.1833], ["N", 0.6667, 0.3333, 0.1833], ["N", 0.8333, 0.6667, 0.1833], ["N", 0.8333, 0.1667, 0.1833], ["Ga", 0.0, 0.5, 0.2259], ["Ga", 0.1667, 0.8333, 0.2259], ["Ga", 0.0, 0.0, 0.2259], ["Ga", 0.1667, 0.3333, 0.2259], ["Ga", 0.3333, 0.6667, 0.2259], ["Ga", 0.3333, 0.1667, 0.2259], ["Ga", 0.5, 0.5, 0.2259], ["Ga", 0.6667, 0.8333, 0.2259], ["Ga", 0.5, 0.0, 0.2259], ["Ga", 0.6667, 0.3333, 0.2259], ["Ga", 0.8333, 0.6667, 0.2259], ["Ga", 0.8333, 0.1667, 0.2259], ["N", 0.1667, 0.6667, 0.2398], ["N", 0.3333, 1.0, 0.2398], ["N", 0.1667, 0.1667, 0.2398], ["N", 0.3333, 0.5, 0.2398], ["N", 0.5, 0.8333, 0.2398], ["N", 0.5, 0.3333, 0.2398], ["N", 0.6667, 0.6667, 0.2398], ["N", 0.8333, 1.0, 0.2398], ["N", 0.6667, 0.1667, 0.2398], ["N", 0.8333, 0.5, 0.2398], ["N", 0.0, 0.8333, 0.2398], ["N", 1.0, 0.3333, 0.2398], ["H", 0.3333, 1.0, 0.262], ["H", 0.1667, 0.1667, 0.262], ["H", 0.3333, 0.5, 0.262], ["H", 0.5, 0.8333, 0.262], ["H", 0.6667, 0.6667, 0.262], ["H", 0.6667, 0.1667, 0.262], ["H", 0.8333, 0.5, 0.262], ["H", 0.0, 0.8333, 0.262], ["H", 1.0, 0.3333, 0.262], ["O", 0.8934, 0.4906, 0.8977], ["O", 0.9795, 0.4714, 0.6457], ["O", 0.6467, 0.9219, 0.7581], ["O", 0.6847, 0.8524, 0.8632], ["O", 0.1084, 0.3897, 0.7443], ["Al", 0.571, 0.1848, 0.8723], ["O", 0.8927, 0.4682, 0.8409], ["O", 0.8603, 0.0337, 0.9039], ["O", 0.8362, 0.8908, 0.7116], ["Zr", 0.5301, 0.5376, 0.7174], ["Zr", 0.0253, 0.1793, 0.9305], ["Al", 0.1158, 0.5571, 0.7542], ["O", 0.6563, 0.7814, 0.9135], ["O", 0.1795, 0.5642, 0.7896], ["Al", 0.6439, 0.0807, 0.7546], ["O", 0.3134, 0.452, 0.7008], ["Zr", 0.1645, 0.0049, 0.8701], ["Al", 0.8487, 0.4892, 0.6649], ["Al", 0.8363, 0.3344, 0.7275], ["O", 0.3927, 0.1604, 0.6475], ["O", 0.6677, 0.3018, 0.7367], ["Zr", 0.3001, 0.8235, 0.8856], ["O", 0.6858, 0.3523, 0.9589], ["O", 0.3365, 0.1507, 0.9613], ["O", 0.4572, 0.4551, 0.6489], ["O", 0.0369, 0.6784, 0.7994], ["O", 0.4166, 0.7782, 0.8574], ["Al", 0.7845, 0.2143, 0.8141], ["O", 0.6289, 0.3581, 0.8759], ["Zr", 0.3371, 0.7106, 0.8166], ["O", 0.4926, 0.702, 0.8013], ["O", 0.8333, 0.1914, 0.746], ["O", 0.0209, 0.2264, 0.6939], ["O", 0.1712, 0.8412, 0.856], ["O", 0.3032, 0.9925, 0.9032], ["Al", 0.3526, 0.984, 0.6686], ["O", 0.2332, 0.2132, 0.7381], ["Zr", 0.7759, 0.0708, 0.8663], ["O", 0.4718, 0.0331, 0.744], ["O", 0.7433, 0.6216, 0.9126], ["Zr", 0.8246, 0.8082, 0.8872], ["O", 0.5297, 0.4228, 0.7515], ["Al", 0.6705, 0.685, 0.9438], ["O", 0.9172, 0.7276, 0.7549], ["Zr", 0.3172, 0.5009, 0.9336], ["Al", 0.9939, 0.3355, 0.6668], ["Al", 0.8864, 0.7643, 0.7194], ["O", 0.8819, 0.3834, 0.6912], ["O", 0.3442, 0.0638, 0.7015], ["O", 0.7417, 0.5895, 0.7114], ["O", 0.1186, 0.3832, 0.912], ["O", 0.192, 0.7358, 0.7455], ["Zr", 0.7472, 0.5122, 0.7563], ["O", 0.6762, 0.381, 0.6495], ["O", 0.3845, 0.6718, 0.6503], ["O", 0.1694, 0.6561, 0.9088], ["Zr", 0.8417, 0.0185, 0.677], ["Zr", 0.8912, 0.7261, 0.8148], ["O", 0.6481, 0.1026, 0.8946], ["O", 0.0208, 0.8763, 0.9008], ["O", 0.8714, 0.1791, 0.648], ["O", 0.6459, 0.1602, 0.7883], ["Al", 0.0208, 0.8297, 0.6629], ["O", 0.996, 0.5423, 0.9595], ["O", 0.1749, 0.8311, 0.9593], ["O", 0.4702, 0.8464, 0.91], ["Al", 0.9407, 0.0101, 0.8105], ["Zr", 0.4534, 0.0909, 0.8098], ["Al", 0.5223, 0.7505, 0.8855], ["Al", 0.6424, 0.7866, 0.7811], ["O", 0.2914, 0.6387, 0.9599], ["O", 0.6388, 0.698, 0.7484], ["O", 0.5024, 0.5421, 0.9572], ["O", 0.8878, 0.6592, 0.6494], ["O", 0.3613, 0.85, 0.6934], ["O", 0.3589, 0.1644, 0.7837], ["Zr", 0.6532, 0.9739, 0.9338], ["Al", 0.3061, 0.9043, 0.7258], ["O", 0.9422, 0.2637, 0.8658], ["O", 0.4919, 0.346, 0.6989], ["O", 0.6761, 0.8764, 0.6505], ["O", 0.0682, 0.9331, 0.7946], ["O", 0.8, 0.8397, 0.7998], ["O", 0.5397, 0.0001, 0.9614], ["Al", 0.5015, 0.3266, 0.6623], ["O", 0.4074, 0.5738, 0.8967], ["O", 0.3612, 0.893, 0.8029], ["O", 0.9304, 0.4878, 0.7483], ["O", 0.0298, 0.0261, 0.9584], ["Al", 0.6612, 0.8469, 0.7242], ["O", 0.201, 0.9621, 0.7484], ["Zr", 0.4354, 0.2064, 0.7348], ["O", 0.042, 0.1415, 0.782], ["Al", 0.1607, 0.6738, 0.9467], ["O", 0.0282, 0.8008, 0.6986], ["O", 0.5347, 0.7166, 0.6994], ["O", 0.9412, 0.3422, 0.7976], ["Al", 0.9873, 0.2598, 0.7697], ["O", 0.1863, 0.3249, 0.9598], ["O", 0.8296, 0.0824, 0.8203], ["Al", 0.1758, 0.0886, 0.7697], ["Zr", 0.8149, 0.5123, 0.9371], ["O", 0.1872, 0.881, 0.6479], ["O", 0.1665, 0.3876, 0.6485], ["O", 0.8196, 0.6645, 0.8563], ["Al", 0.0307, 0.5191, 0.8149], ["O", 0.6797, 0.8356, 0.963], ["O", 0.8037, 0.6625, 0.9632], ["O", 0.9694, 0.9541, 0.651], ["O", 0.4849, 0.9678, 0.6488], ["Al", 0.0962, 0.8056, 0.7688], ["Al", 0.7899, 0.4939, 0.8673], ["Al", 0.3333, 0.5027, 0.664], ["O", 0.4032, 0.1092, 0.852], ["Al", 0.5053, 0.8392, 0.6744], ["O", 0.1659, 0.1423, 0.9069], ["Al", 0.1691, 0.3069, 0.7184], ["Zr", 0.0423, 0.4562, 0.8793], ["O", 0.7436, 0.5508, 0.7976], ["Zr", 0.1934, 0.0136, 0.9372], ["O", 0.6663, 0.9805, 0.6989], ["O", 0.8485, 0.1492, 0.9557], ["O", 0.6565, 0.1585, 0.8415], ["O", 0.9841, 0.9705, 0.8468], ["O", 0.1602, 0.5631, 0.8442]]}, "structure_after_r2scan": {"lattice_angstrom": [[9.567, 5.524, 0.0], [-9.567, 5.524, 0.0], [0.0, 0.0, 45.991]], "sites_fractional": [["Ga", 0.0026, 0.4989, 0.6073], ["Ga", 0.1727, 0.8379, 0.6091], ["Ga", 0.9965, 0.9956, 0.6114], ["Ga", 0.1653, 0.3365, 0.6098], ["Ga", 0.3404, 0.6708, 0.6112], ["Ga", 0.337, 0.1623, 0.6099], ["Ga", 0.4972, 0.498, 0.6094], ["Ga", 0.6678, 0.8368, 0.612], ["Ga", 0.5012, 0.9973, 0.6105], ["Ga", 0.668, 0.3358, 0.6093], ["Ga", 0.8374, 0.6635, 0.6102], ["Ga", 0.8356, 0.167, 0.6088], ["N", 0.1717, 0.669, 0.5971], ["N", 0.3375, 0.9999, 0.5947], ["N", 0.1672, 0.1658, 0.5988], ["N", 0.3336, 0.5012, 0.5957], ["N", 0.5033, 0.8334, 0.5956], ["N", 0.5007, 0.3337, 0.5957], ["N", 0.6688, 0.6668, 0.5986], ["N", 0.8347, 0.9993, 0.596], ["N", 0.6673, 0.1678, 0.5972], ["N", 0.8342, 0.499, 0.5949], ["N", 0.0014, 0.8326, 0.5962], ["N", 0.0008, 0.3318, 0.5942], ["Ga", 0.1684, 0.6677, 0.5539], ["Ga", 0.3343, 0.0001, 0.5532], ["Ga", 0.1664, 0.1664, 0.5546], ["Ga", 0.3332, 0.5006, 0.5536], ["Ga", 0.5005, 0.8333, 0.5538], ["Ga", 0.5, 0.3334, 0.5535], ["Ga", 0.6671, 0.6674, 0.5546], ["Ga", 0.8333, 0.9994, 0.5538], ["Ga", 0.6663, 0.1665, 0.554], ["Ga", 0.833, 0.5, 0.553], ["Ga", 0.0002, 0.8334, 0.5538], ["Ga", 0.0001, 0.3327, 0.5527], ["N", 0.0, 0.5, 0.5397], ["N", 0.1667, 0.8333, 0.5397], ["N", 0.0, 0.0, 0.5397], ["N", 0.1667, 0.3333, 0.5397], ["N", 0.3333, 0.6667, 0.5397], ["N", 0.3333, 0.1667, 0.5397], ["N", 0.5, 0.5, 0.5397], ["N", 0.6667, 0.8333, 0.5397], ["N", 0.5, 0.0, 0.5397], ["N", 0.6667, 0.3333, 0.5397], ["N", 0.8333, 0.6667, 0.5397], ["N", 0.8333, 0.1667, 0.5397], ["Ga", 0.0, 0.5, 0.4971], ["Ga", 0.1667, 0.8333, 0.4971], ["Ga", 0.0, 0.0, 0.4971], ["Ga", 0.1667, 0.3333, 0.4971], ["Ga", 0.3333, 0.6667, 0.4971], ["Ga", 0.3333, 0.1667, 0.4971], ["Ga", 0.5, 0.5, 0.4971], ["Ga", 0.6667, 0.8333, 0.4971], ["Ga", 0.5, 0.0, 0.4971], ["Ga", 0.6667, 0.3333, 0.4971], ["Ga", 0.8333, 0.6667, 0.4971], ["Ga", 0.8333, 0.1667, 0.4971], ["N", 0.1667, 0.6667, 0.4832], ["N", 0.3333, 1.0, 0.4832], ["N", 0.1667, 0.1667, 0.4832], ["N", 0.3333, 0.5, 0.4832], ["N", 0.5, 0.8333, 0.4832], ["N", 0.5, 0.3333, 0.4832], ["N", 0.6667, 0.6667, 0.4832], ["N", 0.8333, 1.0, 0.4832], ["N", 0.6667, 0.1667, 0.4832], ["N", 0.8333, 0.5, 0.4832], ["N", 0.0, 0.8333, 0.4832], ["N", 1.0, 0.3333, 0.4832], ["Ga", 0.1667, 0.6667, 0.4407], ["Ga", 0.3333, 1.0, 0.4407], ["Ga", 0.1667, 0.1667, 0.4407], ["Ga", 0.3333, 0.5, 0.4407], ["Ga", 0.5, 0.8333, 0.4407], ["Ga", 0.5, 0.3333, 0.4407], ["Ga", 0.6667, 0.6667, 0.4407], ["Ga", 0.8333, 1.0, 0.4407], ["Ga", 0.6667, 0.1667, 0.4407], ["Ga", 0.8333, 0.5, 0.4407], ["Ga", 0.0, 0.8333, 0.4407], ["Ga", 1.0, 0.3333, 0.4407], ["N", 0.0, 0.5, 0.4267], ["N", 0.1667, 0.8333, 0.4267], ["N", 0.0, 0.0, 0.4267], ["N", 0.1667, 0.3333, 0.4267], ["N", 0.3333, 0.6667, 0.4267], ["N", 0.3333, 0.1667, 0.4267], ["N", 0.5, 0.5, 0.4267], ["N", 0.6667, 0.8333, 0.4267], ["N", 0.5, 0.0, 0.4267], ["N", 0.6667, 0.3333, 0.4267], ["N", 0.8333, 0.6667, 0.4267], ["N", 0.8333, 0.1667, 0.4267], ["Ga", 0.0, 0.5, 0.3842], ["Ga", 0.1667, 0.8333, 0.3842], ["Ga", 0.0, 0.0, 0.3842], ["Ga", 0.1667, 0.3333, 0.3842], ["Ga", 0.3333, 0.6667, 0.3842], ["Ga", 0.3333, 0.1667, 0.3842], ["Ga", 0.5, 0.5, 0.3842], ["Ga", 0.6667, 0.8333, 0.3842], ["Ga", 0.5, 0.0, 0.3842], ["Ga", 0.6667, 0.3333, 0.3842], ["Ga", 0.8333, 0.6667, 0.3842], ["Ga", 0.8333, 0.1667, 0.3842], ["N", 0.1667, 0.6667, 0.3703], ["N", 0.3333, 1.0, 0.3703], ["N", 0.1667, 0.1667, 0.3703], ["N", 0.3333, 0.5, 0.3703], ["N", 0.5, 0.8333, 0.3703], ["N", 0.5, 0.3333, 0.3703], ["N", 0.6667, 0.6667, 0.3703], ["N", 0.8333, 1.0, 0.3703], ["N", 0.6667, 0.1667, 0.3703], ["N", 0.8333, 0.5, 0.3703], ["N", 0.0, 0.8333, 0.3703], ["N", 1.0, 0.3333, 0.3703], ["H", 0.3333, 1.0, 0.3481], ["H", 0.1667, 0.1667, 0.3481], ["H", 0.3333, 0.5, 0.3481], ["H", 0.5, 0.8333, 0.3481], ["H", 0.6667, 0.6667, 0.3481], ["H", 0.6667, 0.1667, 0.3481], ["H", 0.8333, 0.5, 0.3481], ["H", 0.0, 0.8333, 0.3481], ["H", 1.0, 0.3333, 0.3481], ["Ga", 0.9939, 0.5006, 0.0004], ["Ga", 0.1671, 0.836, 0.001], ["Ga", 0.9989, 0.0027, 0.9992], ["Ga", 0.1662, 0.3296, 0.0], ["Ga", 0.3298, 0.6643, 0.0011], ["Ga", 0.3332, 0.1673, 0.0004], ["Ga", 0.4991, 0.5032, 0.999], ["Ga", 0.6659, 0.8346, 0.0023], ["Ga", 0.5009, 0.0004, 0.0], ["Ga", 0.6643, 0.3327, 0.9987], ["Ga", 0.8292, 0.667, 0.0024], ["Ga", 0.831, 0.1647, 0.9967], ["N", 0.1634, 0.6665, 0.014], ["N", 0.3346, 0.0, 0.0143], ["N", 0.1657, 0.1652, 0.0147], ["N", 0.3315, 0.4986, 0.0138], ["N", 0.4954, 0.8302, 0.0145], ["N", 0.4998, 0.3366, 0.0129], ["N", 0.6622, 0.6657, 0.0154], ["N", 0.8345, 0.0033, 0.014], ["N", 0.6689, 0.1692, 0.0132], ["N", 0.8298, 0.4992, 0.0146], ["N", 0.9994, 0.8356, 0.0135], ["N", 0.9981, 0.3338, 0.012], ["Ga", 0.1661, 0.6666, 0.0566], ["Ga", 0.3341, 0.0002, 0.0565], ["Ga", 0.1665, 0.1662, 0.0565], ["Ga", 0.3335, 0.4996, 0.0563], ["Ga", 0.4992, 0.8331, 0.0566], ["Ga", 0.5004, 0.3343, 0.0558], ["Ga", 0.6654, 0.666, 0.057], ["Ga", 0.8343, 0.0015, 0.0562], ["Ga", 0.6678, 0.1675, 0.0557], ["Ga", 0.8325, 0.4993, 0.0566], ["Ga", 0.0001, 0.8344, 0.0563], ["Ga", 0.9992, 0.3327, 0.0554], ["N", 0.0, 0.5, 0.0704], ["N", 0.1667, 0.8333, 0.0704], ["N", 0.0, 0.0, 0.0704], ["N", 0.1667, 0.3333, 0.0704], ["N", 0.3333, 0.6667, 0.0704], ["N", 0.3333, 0.1667, 0.0704], ["N", 0.5, 0.5, 0.0704], ["N", 0.6667, 0.8333, 0.0704], ["N", 0.5, 0.0, 0.0704], ["N", 0.6667, 0.3333, 0.0704], ["N", 0.8333, 0.6667, 0.0704], ["N", 0.8333, 0.1667, 0.0704], ["Ga", 0.0, 0.5, 0.1129], ["Ga", 0.1667, 0.8333, 0.1129], ["Ga", 0.0, 0.0, 0.1129], ["Ga", 0.1667, 0.3333, 0.1129], ["Ga", 0.3333, 0.6667, 0.1129], ["Ga", 0.3333, 0.1667, 0.1129], ["Ga", 0.5, 0.5, 0.1129], ["Ga", 0.6667, 0.8333, 0.1129], ["Ga", 0.5, 0.0, 0.1129], ["Ga", 0.6667, 0.3333, 0.1129], ["Ga", 0.8333, 0.6667, 0.1129], ["Ga", 0.8333, 0.1667, 0.1129], ["N", 0.1667, 0.6667, 0.1269], ["N", 0.3333, 1.0, 0.1269], ["N", 0.1667, 0.1667, 0.1269], ["N", 0.3333, 0.5, 0.1269], ["N", 0.5, 0.8333, 0.1269], ["N", 0.5, 0.3333, 0.1269], ["N", 0.6667, 0.6667, 0.1269], ["N", 0.8333, 1.0, 0.1269], ["N", 0.6667, 0.1667, 0.1269], ["N", 0.8333, 0.5, 0.1269], ["N", 0.0, 0.8333, 0.1269], ["N", 1.0, 0.3333, 0.1269], ["Ga", 0.1667, 0.6667, 0.1694], ["Ga", 0.3333, 1.0, 0.1694], ["Ga", 0.1667, 0.1667, 0.1694], ["Ga", 0.3333, 0.5, 0.1694], ["Ga", 0.5, 0.8333, 0.1694], ["Ga", 0.5, 0.3333, 0.1694], ["Ga", 0.6667, 0.6667, 0.1694], ["Ga", 0.8333, 1.0, 0.1694], ["Ga", 0.6667, 0.1667, 0.1694], ["Ga", 0.8333, 0.5, 0.1694], ["Ga", 0.0, 0.8333, 0.1694], ["Ga", 1.0, 0.3333, 0.1694], ["N", 0.0, 0.5, 0.1833], ["N", 0.1667, 0.8333, 0.1833], ["N", 0.0, 0.0, 0.1833], ["N", 0.1667, 0.3333, 0.1833], ["N", 0.3333, 0.6667, 0.1833], ["N", 0.3333, 0.1667, 0.1833], ["N", 0.5, 0.5, 0.1833], ["N", 0.6667, 0.8333, 0.1833], ["N", 0.5, 0.0, 0.1833], ["N", 0.6667, 0.3333, 0.1833], ["N", 0.8333, 0.6667, 0.1833], ["N", 0.8333, 0.1667, 0.1833], ["Ga", 0.0, 0.5, 0.2259], ["Ga", 0.1667, 0.8333, 0.2259], ["Ga", 0.0, 0.0, 0.2259], ["Ga", 0.1667, 0.3333, 0.2259], ["Ga", 0.3333, 0.6667, 0.2259], ["Ga", 0.3333, 0.1667, 0.2259], ["Ga", 0.5, 0.5, 0.2259], ["Ga", 0.6667, 0.8333, 0.2259], ["Ga", 0.5, 0.0, 0.2259], ["Ga", 0.6667, 0.3333, 0.2259], ["Ga", 0.8333, 0.6667, 0.2259], ["Ga", 0.8333, 0.1667, 0.2259], ["N", 0.1667, 0.6667, 0.2398], ["N", 0.3333, 1.0, 0.2398], ["N", 0.1667, 0.1667, 0.2398], ["N", 0.3333, 0.5, 0.2398], ["N", 0.5, 0.8333, 0.2398], ["N", 0.5, 0.3333, 0.2398], ["N", 0.6667, 0.6667, 0.2398], ["N", 0.8333, 1.0, 0.2398], ["N", 0.6667, 0.1667, 0.2398], ["N", 0.8333, 0.5, 0.2398], ["N", 0.0, 0.8333, 0.2398], ["N", 1.0, 0.3333, 0.2398], ["H", 0.3333, 1.0, 0.262], ["H", 0.1667, 0.1667, 0.262], ["H", 0.3333, 0.5, 0.262], ["H", 0.5, 0.8333, 0.262], ["H", 0.6667, 0.6667, 0.262], ["H", 0.6667, 0.1667, 0.262], ["H", 0.8333, 0.5, 0.262], ["H", 0.0, 0.8333, 0.262], ["H", 1.0, 0.3333, 0.262], ["O", 0.8823, 0.4841, 0.8953], ["O", 0.9725, 0.466, 0.6461], ["O", 0.634, 0.9249, 0.759], ["O", 0.6687, 0.8444, 0.8639], ["O", 0.0983, 0.386, 0.7447], ["Al", 0.5504, 0.1746, 0.874], ["O", 0.8492, 0.423, 0.8365], ["O", 0.8408, 0.0213, 0.9053], ["O", 0.8248, 0.89, 0.7131], ["Zr", 0.5203, 0.5372, 0.7184], ["Zr", 0.0102, 0.1703, 0.9305], ["Al", 0.1056, 0.5531, 0.7545], ["O", 0.6391, 0.7665, 0.9135], ["O", 0.1685, 0.5618, 0.79], ["Al", 0.6348, 0.0877, 0.7572], ["O", 0.3038, 0.448, 0.7013], ["Zr", 0.1514, 0.0003, 0.87], ["Al", 0.8429, 0.4849, 0.6651], ["Al", 0.8256, 0.3323, 0.7281], ["O", 0.3857, 0.159, 0.6484], ["O", 0.6574, 0.2984, 0.7379], ["Zr", 0.2849, 0.8155, 0.8859], ["O", 0.6801, 0.3509, 0.959], ["O", 0.3272, 0.1439, 0.9615], ["O", 0.4512, 0.4534, 0.6494], ["O", 0.0207, 0.6706, 0.8005], ["O", 0.3971, 0.7635, 0.8583], ["Al", 0.7785, 0.2377, 0.8182], ["O", 0.6143, 0.3501, 0.8772], ["Zr", 0.3217, 0.7067, 0.8169], ["O", 0.4798, 0.7018, 0.8022], ["O", 0.822, 0.1895, 0.7466], ["O", 0.0116, 0.2219, 0.6946], ["O", 0.1564, 0.8344, 0.857], ["O", 0.2926, 0.9863, 0.9035], ["Al", 0.3451, 0.9822, 0.6696], ["O", 0.2214, 0.2092, 0.739], ["Zr", 0.7556, 0.0624, 0.8671], ["O", 0.4612, 0.0342, 0.7463], ["O", 0.736, 0.6169, 0.9128], ["Zr", 0.81, 0.7971, 0.8868], ["O", 0.5193, 0.4225, 0.7524], ["Al", 0.6632, 0.678, 0.9439], ["O", 0.9071, 0.7268, 0.756], ["Zr", 0.3097, 0.4921, 0.9346], ["Al", 0.9863, 0.3306, 0.6673], ["Al", 0.8767, 0.7647, 0.7205], ["O", 0.8738, 0.3804, 0.6918], ["O", 0.337, 0.0628, 0.7023], ["O", 0.7313, 0.5904, 0.7133], ["O", 0.1086, 0.3785, 0.9144], ["O", 0.1833, 0.7331, 0.7465], ["Zr", 0.7368, 0.5104, 0.7571], ["O", 0.6696, 0.3782, 0.6501], ["O", 0.3752, 0.6682, 0.6509], ["O", 0.1556, 0.6496, 0.9096], ["Zr", 0.8325, 0.0137, 0.6776], ["Zr", 0.882, 0.7324, 0.8142], ["O", 0.6289, 0.0936, 0.8965], ["O", 0.0064, 0.8713, 0.9008], ["O", 0.8641, 0.1749, 0.6484], ["O", 0.64, 0.1716, 0.7908], ["Al", 0.013, 0.8265, 0.6636], ["O", 0.9877, 0.5381, 0.9598], ["O", 0.1682, 0.8271, 0.9597], ["O", 0.4543, 0.8339, 0.9108], ["Al", 0.9209, 0.0151, 0.8123], ["Zr", 0.4432, 0.0914, 0.8109], ["Al", 0.5051, 0.7376, 0.8859], ["Al", 0.6283, 0.7885, 0.7818], ["O", 0.2822, 0.631, 0.9606], ["O", 0.6225, 0.6985, 0.7494], ["O", 0.4956, 0.5371, 0.9581], ["O", 0.8823, 0.6553, 0.65], ["O", 0.354, 0.8498, 0.6945], ["O", 0.3454, 0.1621, 0.7848], ["Zr", 0.6388, 0.962, 0.9334], ["Al", 0.2987, 0.9037, 0.727], ["O", 0.9264, 0.2535, 0.8705], ["O", 0.4846, 0.3456, 0.6998], ["O", 0.6678, 0.8708, 0.651], ["O", 0.0604, 0.925, 0.7952], ["O", 0.7873, 0.8464, 0.8003], ["O", 0.5329, 0.994, 0.9619], ["Al", 0.4951, 0.3252, 0.6633], ["O", 0.3898, 0.5601, 0.8967], ["O", 0.3513, 0.8924, 0.8048], ["O", 0.9206, 0.4861, 0.7488], ["O", 0.021, 0.0204, 0.9587], ["Al", 0.6487, 0.8477, 0.7251], ["O", 0.1907, 0.9591, 0.7489], ["Zr", 0.423, 0.2045, 0.7359], ["O", 0.028, 0.1348, 0.7832], ["Al", 0.1535, 0.6691, 0.9473], ["O", 0.0171, 0.8002, 0.6994], ["O", 0.523, 0.7148, 0.7003], ["O", 0.9365, 0.3372, 0.7974], ["Al", 0.9754, 0.2537, 0.7698], ["O", 0.1791, 0.3167, 0.9604], ["O", 0.8187, 0.0925, 0.8231], ["Al", 0.1633, 0.0825, 0.7708], ["Zr", 0.8079, 0.5064, 0.9361], ["O", 0.18, 0.8781, 0.6487], ["O", 0.1594, 0.3824, 0.649], ["O", 0.8139, 0.6546, 0.8556], ["Al", 0.014, 0.5099, 0.8142], ["O", 0.6738, 0.8292, 0.963], ["O", 0.7962, 0.6544, 0.9632], ["O", 0.9616, 0.9501, 0.6514], ["O", 0.4762, 0.9646, 0.6495], ["Al", 0.0872, 0.8023, 0.7695], ["Al", 0.773, 0.4783, 0.8649], ["Al", 0.3257, 0.4993, 0.6645], ["O", 0.3841, 0.1051, 0.8529], ["Al", 0.4965, 0.8364, 0.675], ["O", 0.1545, 0.1358, 0.907], ["Al", 0.1597, 0.3035, 0.719], ["Zr", 0.0355, 0.448, 0.8816], ["O", 0.7304, 0.5559, 0.7978], ["Zr", 0.1843, 0.0091, 0.9373], ["O", 0.6566, 0.9778, 0.6986], ["O", 0.8429, 0.1457, 0.9565], ["O", 0.6336, 0.1438, 0.8435], ["O", 0.9687, 0.9641, 0.8467], ["O", 0.1331, 0.554, 0.845]]}, "definitions": "The barrier for holes is the channel's valence edge less the insulator's, and that for electrons is the insulator's conduction edge less the channel's. By our own rule, the glass's valence edge passes over one filled level for every 20 anions, which in oxides usually puts it 0.2 to 0.7 eV under the highest, and with nitrogen can put it further. Its conduction edge passes over up to as many empty levels that are spread over fewer than ten atoms.", "run_times": ["r²SCAN and HSE06 on the channel's crystal (4 atoms): 11 s on 16 vCPUs (Intel Xeon).", "melt, quench and vibrations of the glass with PET-MAD, 6 runs (108 atoms): 985 to 3,198 s each on 4 vCPUs (AMD EPYC, Intel Xeon).", "r²SCAN relaxation of the glass in the DFT code, 6 runs (108 atoms): 69 to 282 s each on 16 vCPUs (AMD EPYC, Intel Xeon).", "levels of the glass in the DFT code, once with HSE06 and twice with dielectric-dependent PBE0, 6 runs (108 atoms): 236 to 320 s each on 16 vCPUs (AMD EPYC).", "melt and quench of the insulator on the channel with PET-MAD, 10 runs (293 atoms): 756 to 1,630 s each on 16 vCPUs (AMD EPYC, Intel Xeon).", "r²SCAN relaxation of the stack in the DFT code, 10 runs (383 atoms): 380 to 723 s each on 16 vCPUs (AMD EPYC, Intel Xeon)."]}